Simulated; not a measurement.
{"formula": "K2FeP2S6", "space_group": "P2_1/c", "property": "band gap and magnetic moments under pressure", "method": {"name": "r²SCAN, from cells of slightly less and more volume with the shape and atoms relaxed, at 0 K", "program": "dft", "known_error": "In our tests of r²SCAN on nine mostly stiff crystals without moments, the gap's dE/d ln V was on average 1.0 eV from the measured one and its dE/dP 7 meV per GPa, though a soft crystal's error per GPa can be many times that, and those tests say nothing of a magnet's slopes."}, "notes": ["The remaining notes are on the crystal's structure and ground state.", "r²SCAN can choose the wrong magnetic order, or give one to a crystal that really has none."], "caution": "Some of these results are doubtful; see the notes after them.", "structure": {"cell": {"a": 6.042, "b": 12.295, "c": 8.55, "beta": 121.59}, "sites": [["K", "4e", 0.3224, 0.1885, 0.5377], ["Fe", "2a", 0, 0, 0], ["P", "4e", 0.346, 0.5325, 0.3654], ["S", "4e", 0.0696, 0.0841, 0.7566], ["S", "4e", 0.1984, 0.663, 0.4244], ["S", "4e", 0.4493, 0.0601, 0.2576]], "relaxed_in": "r²SCAN", "starting_structure": "a measured one from the Crystallography Open Database"}, "values": {"gap_slope_with_pressure_meV_per_GPa": -7.8, "gap_slope_with_log_volume_eV": 0.11, "least_direct_gap_slope_with_log_volume_eV": 0.08, "log_moment_slope_with_log_volume": 0.0, "hydrostatic_bulk_modulus_GPa": 14.7}, "ground_state": {"method": "r²SCAN", "program": "dft", "energy_above_hull_meV_per_atom": 0, "band_gap_eV": 1.26, "magnetic_order": "antiferromagnetic"}, "notes_on_the_results": {"notes": ["With 2% less and more volume (steps of 0.02 in ln V), and the shape and atoms relaxed, in the same magnetic order, the pressure changes by +0.32 and −0.26 GPa, which is a bulk modulus of 14.7 GPa. Each 1% of volume changes a by 0.08%, b by 0.33% and c by 0.35%, and the angles too.", "The r²SCAN gap changes by −3 meV when squeezed and by +1 meV when stretched, so dE/d ln V is 0.11 eV and dE/dP is −7.8 meV per GPa. The two sides differ, so that slope is rough.", "The least direct gap changes by −2 meV when squeezed and by +1 meV when stretched, so its dE/d ln V is 0.08 eV and its dE/dP is −5.8 meV per GPa.", "The integral of the spin density's size, which is 0.37 μB per atom, changes by −0.01% when squeezed and by 0.00% when stretched, so d ln m/d ln V is 0.00.", "A slope of under 1 eV in the volume is within the method's error, so even its sign is unsure.", "The remaining notes are on the crystal's structure and ground state.", "Without a U, the gap in r²SCAN of a compound with moments on an open d shell can be several times too narrow."]}, "run_times": {"this_property": ["r²SCAN relaxation in a fixed cell, 9 runs (44 atoms, 45 k-points, spin-polarised): from 55 s (4 steps) to 1.8 min (6 steps) on 16 vCPUs (AMD EPYC), summing to 12 min.", "r²SCAN single point with band energies, 3 runs (44 atoms, 45 k-points, spin-polarised): from 50 s to 71 s (both of those: bands at 31 k-points) on 16 vCPUs (AMD EPYC), summing to 2.9 min.", "Together these used 4.0 vCPU-hours."]}}